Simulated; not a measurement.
{"step": "Si–H–Si → Si–Si + H on a nearby anion, in a cell of charge +1", "site": "a vacancy of O", "place": "3.0 Å into the amorphous SiO₂ from interface 1, the Ga face, (0001), of GaN under SiO₂", "stack": "SiO₂ on the polar faces of GaN", "series": ["the reactions of one O vacancy (at O263, a vacancy of O) in a stack of SiO₂ on the polar faces of GaN, by the reagent", "the step Si–H–Si → Si–Si + H on a nearby anion, in a cell of charge +1, at the O vacancy of amorphous SiO₂ in a stack of SiO₂ on the polar faces of GaN, by its depth at interface 1, the Ga face, (0001), of GaN under SiO₂"], "model": "The clean cell has 266 atoms and is 11.5 × 11.5 Å in the plane. It repeats 12 Å of GaN and 13 Å of amorphous SiO₂, with no vacuum. In the plane the GaN has r²SCAN's lattice constant (a = 3.184 Å). The film is one small, fully bonded network of about 2.3 g/cm³, which stands in for the glass. Interface 1 has 12 Ga–O bonds to the film. Interface 2 has seven N–Si and four N–Ga bonds to the film, with four Ga atoms in the film beside it. Both faces' bonding was chosen by counting electrons, to fill every bond and to offset the crystal's polarisation. The cell has one threefold Ga atom and three threefold O atoms. The cell is one of 48 networks that were annealed by switching bonds under a model of springs, with six H atoms on chosen sorts of site. The learned potential PET-MAD relaxed the lowest, and r²SCAN chose among eight for a low energy, a clean gap, a small field in the channel and a usual density. The cell was aged until 47 anneals and pushes with PET-MAD proposed nothing that r²SCAN put 0.01 eV lower. r²SCAN then relaxed its atoms and its period. A real interface has many local structures, and this is only one.", "method": "Plane-wave PAW DFT in our DFT code, with waves that fade out about a cutoff of 510 eV and end at 561, the one k-point (¼, ¼, ¼) and 0.01 eV of Gaussian smearing. A model of springs sketched routes for this step, with its possible partners and the sides from which they meet. A learned potential followed those, and proposed 4 routes. The meta-GGA r²SCAN took a single point at each one's top, and relaxed the ends of each, with all atoms free in a fixed lattice. It ran a climbing-image nudged elastic band of five inner images on 3 of them, and the one with about the lowest top is given, with a preference for the named bonds and for low ends. The screened hybrid HSE06 then relaxed that route's ends and band again. The values in the double range-separated hybrid HISS are single points on HSE06's structures. A charge's periodic images are removed by this study's own solution of Komsa and Pasquarello's model for layered dielectrics. A band edge is the bulk's in the same functional, lined up by the potential in its layer. Every functional's start, top and end were solved with a search for lower electronic states. This is one step at one site of one model, and another mechanism can be lower. The energies have no vibrations, tunnelling or temperature.", "known_errors": "Against 10 measured activation energies of H₂'s reaction with dangling bonds and of the H's loss, with zero-point terms, HSE06 was 0.35 eV off on average (16% of their size). That missed our marks, but beat predicting no change between like cases. The others' mean misses were: HISS 0.36 eV (17%), r²SCAN 0.39 eV (18%). At the Si and Ge of a channel, its barriers counted from H₂ in the gas were on average 0.33 eV too low (21%), and its energies to free an H atom 0.48 eV too high (18%). Some of the measured barriers count from H₂ dissolved in the oxide, which could move that first error by 0.1 eV (6%) either way. Those are all in Si, SiGe, SiC or SiO₂, and no other material's, passivant's or step's energy was checked. In 162 cases drawn at random, a wider search from another seed found a top over 0.1 eV lower in r²SCAN for 11, by up to 1.05 eV (65% of its barrier). In 124 cases, VASP's r²SCAN barrier on the same structures differed by 0.01 eV on average (0.9%).", "notes": ["In r²SCAN another route's end, with the products placed otherwise, lies 0.39 eV under this one's, so the barrier from there is that much higher."], "conventions": "The reaction energy is the end's less the start's. Each is this route's own local minimum, with the reactants or the products side by side, and their lowest form can lie well under it. Atoms keep their numbers in the clean stack, but for added ones and the site's own H, which follow those, and z runs across the layers. Each near atom is given in one periodic image, so a bond may cross the cell's edge. An IAO charge is an atom's charge in our DFT code's intrinsic atomic orbitals. This thin cell's gap is wider than the bulk's, so it can hold a carrier on atoms that it would leave in a thick layer.", "bonds_in_HSE06": {"broken": ["Si178–H267", "Si181–H267"], "formed": ["Si178–Si181", "O264–H267"]}, "barrier_eV": {"HSE06": 2.23, "HISS": 2.51, "r²SCAN": 2.24}, "reverse_barrier_eV": {"HSE06": 1.69, "HISS": 1.84, "r²SCAN": 1.59}, "reaction_energy_eV": {"HSE06": 0.54, "HISS": 0.68, "r²SCAN": 0.65}, "agreement_of_the_functionals": {"spread_of_the_barrier": "0.28 eV, or 13% of HSE06's barrier", "all_give_the_reaction_energy_one_sign": true}, "paths": {"HSE06": {"distance_along_it_angstrom": [0.0, 0.62, 1.19, 1.9, 2.41, 2.84, 3.32], "uncorrected_energy_eV": [0.0, 0.12, 0.72, 2.22, 1.06, 0.58, 0.53], "lengths_angstrom": {"Si178–Si181": [3.1, 3.08, 2.94, 2.64, 2.48, 2.4, 2.39], "Si178–H267": [1.64, 1.6, 1.57, 1.88, 2.27, 2.58, 2.66], "Si181–H267": [1.59, 1.56, 1.58, 1.67, 1.96, 2.23, 2.27], "O264–H267": [2.45, 2.29, 1.93, 1.32, 0.99, 0.98, 0.98]}}, "r²SCAN": {"distance_along_it_angstrom": [0.0, 0.57, 1.33, 1.97, 2.44, 2.99, 3.45], "uncorrected_energy_eV": [0.0, 0.07, 0.88, 2.23, 1.26, 0.67, 0.64], "lengths_angstrom": {"Si178–Si181": [3.09, 3.1, 2.9, 2.63, 2.49, 2.39, 2.39], "Si178–H267": [1.64, 1.61, 1.58, 1.89, 2.25, 2.62, 2.67], "Si181–H267": [1.59, 1.58, 1.59, 1.68, 1.94, 2.26, 2.28], "O264–H267": [2.45, 2.35, 1.89, 1.32, 1.0, 0.98, 0.98]}}}, "hydrogen's_vibrations_in_r²SCAN": {"moving_atoms_with_all_others_held": ["H267"], "harmonic_modes_per_cm": {"start": [822, 1042, 2019], "top": ["1292i", 730, 1711], "end": [506, 1199, 3356]}, "zero_point_energy_to_add_eV": {"barrier": {"H": -0.089, "D": -0.063}, "reverse_barrier": {"H": -0.162, "D": -0.115}, "reaction_energy": {"H": 0.073, "D": 0.052}}}, "rates": {"about": "Estimates as (kT/h) exp(−barrier/kT), with any zero-point term above, and with no entropy or tunnelling. They are for atoms that already lie as at that end, so the supply of a reactant isn't in them. A barrier under 0.15 eV has none, nor has a path with no top between its ends, or an end that is held or that lies over a dip. The isotope ratio is from the harmonic partition functions of the modes above. An error of 0.1 eV is a factor of 18 at 125 °C, and of 6 at 400 °C.", "forward at 125 °C": {"log10_per_second": {"HSE06": -14.2, "HISS": -17.7, "r²SCAN": -14.3}, "spread_in_decades": 3.5, "rate_over_that_with_D_for_every_moving_H": 2.2}, "forward at 400 °C": {"log10_per_second": {"HSE06": -2.9, "HISS": -5.0, "r²SCAN": -3.0}, "spread_in_decades": 2.1, "rate_over_that_with_D_for_every_moving_H": 1.7}, "reverse at 125 °C": {"log10_per_second": {"HSE06": -6.4, "HISS": -8.3, "r²SCAN": -5.2}, "spread_in_decades": 3.1, "rate_over_that_with_D_for_every_moving_H": 4.3}, "reverse at 400 °C": {"log10_per_second": {"HSE06": 1.7, "HISS": 0.6, "r²SCAN": 2.5}, "spread_in_decades": 1.9, "rate_over_that_with_D_for_every_moving_H": 2.5}}, "electrons_in_HSE06": {"gap of GaN, eV": 3.21, "start": {"iao_charges": {"H267": -0.27, "Si181": 1.76, "Si178": 1.77, "O264": -0.91}, "localised orbitals over the valence edge of GaN": [{"eV": 5.28, "spin": "both", "filling": 0.0, "largest_shares": {"H267": 0.1, "Si178": 0.08, "Ga142": 0.06, "Si181": 0.06}}]}, "top": {"iao_charges": {"H267": 0.24, "Si181": 1.52, "Si178": 1.49, "O264": -0.85}, "localised orbitals over the valence edge of GaN": [{"eV": 4.94, "spin": "both", "filling": 0.0, "largest_shares": {"H267": 0.15, "Si181": 0.12, "Si178": 0.07, "O264": 0.05}}]}, "end": {"iao_charges": {"H267": 0.42, "Si181": 1.33, "Si178": 1.43, "O264": -0.74}}}, "ends_in_HSE06": {"start": [{"atom": "H267", "bonds_angstrom": {"Si181": 1.59, "Si178": 1.641}, "bond_angles_degrees": [146.6]}, {"atom": "Si181", "bonds_angstrom": {"O264": 1.583, "O265": 1.589, "H267": 1.59, "O245": 1.593}, "bond_angles_degrees": [100.7, 101.3, 104.9, 114.5, 115.2, 117.1]}, {"atom": "Si178", "bonds_angstrom": {"O154": 1.573, "O223": 1.573, "O219": 1.579, "H267": 1.641}, "bond_angles_degrees": [95.8, 100.1, 101.6, 113.7, 118.4, 120.5]}, {"atom": "O264", "bonds_angstrom": {"Si181": 1.583, "Si190": 1.645}, "bond_angles_degrees": [140.4]}], "end": [{"atom": "H267", "bonds_angstrom": {"O264": 0.979}}, {"atom": "Si181", "bonds_angstrom": {"O265": 1.613, "O245": 1.613, "O264": 1.806, "Si178": 2.391}, "bond_angles_degrees": [93.0, 101.5, 104.9, 112.6, 114.1, 125.0]}, {"atom": "Si178", "bonds_angstrom": {"O154": 1.604, "O219": 1.613, "O223": 1.642, "Si181": 2.391}, "bond_angles_degrees": [100.2, 102.6, 107.0, 114.5, 115.3, 115.5]}, {"atom": "O264", "bonds_angstrom": {"H267": 0.979, "Si190": 1.747, "Si181": 1.806}, "bond_angles_degrees": [105.4, 111.6, 141.2]}]}, "near_atoms_in_HSE06_angstrom": {"start": {"H267": [0.29, 0.18, -1.41], "O264": [0.97, 0.41, 0.94], "Si181": [1.52, 0.66, -0.52], "Si178": [-0.87, -0.96, -1.63], "O223": [-1.77, -0.76, -0.36], "O219": [0.01, -2.27, -1.59], "O245": [1.62, 2.19, -0.96], "Si190": [1.21, 0.91, 2.49], "O265": [2.72, -0.29, -0.95], "O224": [-2.35, 0.44, 1.9], "Si203": [-2.79, -0.77, 0.91], "O154": [-1.38, -0.39, -3.01], "O234": [0.31, 2.24, 2.69], "O236": [0.81, -0.35, 3.43], "O218": [-2.67, -2.2, 1.67], "O231": [2.74, 1.38, 2.54], "Si197": [0.75, -3.74, -1.48], "Si191": [1.27, 3.5, -1.85], "O266": [-0.16, 4.01, -1.32], "Si193": [-2.49, 0.94, 3.45], "O261": [2.84, 0.78, -3.22], "Si204": [3.77, -0.07, -2.21], "Si183": [-0.36, -1.04, 4.33], "O151": [1.24, 3.14, -3.44], "H155": [-1.5, -3.28, -3.35], "O211": [4.8, 0.5, 1.09], "Ga142": [-2.05, -0.28, -4.75], "O243": [5.01, 0.82, -1.67]}, "top, those over 0.1 Å from the start": {"H267": [0.0, 0.0, 0.0], "Si181": [1.41, 0.56, -0.69], "Si178": [-0.66, -0.82, -1.56], "O245": [1.51, 2.11, -1.03], "O154": [-1.11, -0.23, -2.98], "O231": [2.71, 1.31, 2.45]}, "end, those over 0.1 Å from the start": {"H267": [-0.17, 0.11, 0.86], "O264": [0.77, 0.39, 0.89], "Si181": [1.3, 0.52, -0.83], "Si178": [-0.56, -0.75, -1.62], "O223": [-1.55, -0.67, -0.32], "O245": [1.46, 2.12, -0.99], "O224": [-2.25, 0.39, 1.89], "Si203": [-2.68, -0.8, 0.84], "O154": [-1.21, -0.25, -3.0], "O218": [-2.6, -2.23, 1.6], "O231": [2.77, 1.2, 2.3], "O211": [4.97, 0.54, 1.0]}}, "other_routes_in_r²SCAN": ["Its top lies 0.02 eV under the given one's.", "Its top lies 0.04 eV over the given one's."], "run_times": ["r²SCAN relaxation in our DFT code (266 atoms): 59 s on 16 vCPUs (AMD EPYC).", "r²SCAN single point with a search for lower states in our DFT code, 4 runs (266 atoms): 203 to 317 s each on 16 vCPUs (AMD EPYC, Intel Xeon).", "sketches of the reaction's routes from a model of springs: 5 s on 2 vCPUs (AMD EPYC).", "searches for saddles and their ends with a learned potential, and not DFT (266 atoms): 26 s on one shared H100.", "r²SCAN single point in our DFT code, 4 runs (266 atoms): 69 to 101 s each on 16 vCPUs (AMD EPYC, AMD EPYC 9755, Intel Xeon).", "r²SCAN relaxation of a reaction's end in our DFT code, 8 runs (266 atoms): 123 to 214 s each on 16 vCPUs (AMD EPYC, Intel Xeon).", "r²SCAN elastic band in our DFT code, 3 runs (266 atoms): 907 to 1,886 s each on 16 vCPUs (Intel Xeon).", "HSE06 relaxation in our DFT code (266 atoms): 371 s on 16 vCPUs (AMD EPYC).", "HSE06 single point with a search for lower states in our DFT code (266 atoms): 41 s on one H200.", "HSE06 relaxation of a reaction's end in our DFT code, 2 runs (266 atoms): 466 to 737 s each on 16 vCPUs (AMD EPYC, Intel Xeon).", "HSE06 elastic band in our DFT code (266 atoms): 2,267 s on 32 vCPUs (AMD EPYC).", "HSE06 single point with a search for lower states in our DFT code, 3 runs (266 atoms): 722 to 1,122 s each on 32 vCPUs (AMD EPYC).", "HISS single point with a search for lower states in our DFT code, 3 runs (266 atoms): 659 to 840 s each on 32 vCPUs (AMD EPYC, Intel Xeon).", "HISS single point with a search for lower states in our DFT code (266 atoms): 93 s on one H200.", "r²SCAN displacements of hydrogen in our DFT code, 3 runs (266 atoms): 166 to 669 s each on 16 vCPUs (AMD EPYC, Intel Xeon)."]}